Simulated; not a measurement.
{"formula": "Y4Ga12Al", "space_group": "Im-3m", "property": "orbital make-up of the electronic states", "method": {"name": "r²SCAN, with Löwdin's projections of the states", "program": "our DFT code", "known_error": "In our tests on 61 crystals, our DFT code and VASP agreed within 0.05 eV on a centre and 1 point on a share nine times in ten, but another choice of orbitals often changes a share by 10 to 60% of itself, and typically moves a centre by 0.1 eV, or by 0.3 for an early metal's d and 0.7 for a metal's p."}, "notes": ["Our DFT code projects the states on free atoms' orbitals, made orthogonal by Löwdin's method, and our own script averages over energy, so counts and shares are approximate.", "A shell's centre is the mean energy of the middle 80% of its filled states, over all its element's atoms, and its marks are the means around their 10% and 90% points. Its count includes its share of the bonds, so a formally empty shell has one too.", "Energies are from the Fermi level, and states are counted down to −17 eV. A shell may have gaps between its marks, so its centre is a mean and needn't be a level. Weight in a distant band can pull a mark far out, and the centre too.", "Densities of states are of both spins, and are converged to about 5%, except beside narrow peaks and in dips. Those at the Fermi level are averaged over about 0.1 eV, so beside a steep edge they take in its tail.", "The rest of the states lies in shells that aren't named, such as most elements' outer s, or in no orbital, as between the atoms. Most metals' empty p shells aren't projected on, so their neighbours' counts and shares take in part of that weight.", "The d shell of Y is wide enough to take in part of the neighbours' states, so its weight in the filled states and at the Fermi level can be too high."], "structure": {"cell": {"a": 8.659}, "sites": [["Y", "8c", 0.25, 0.25, 0.25], ["Ga", "12d", 0.25, 0, 0.5], ["Ga", "12e", 0.31, 0, 0], ["Al", "2a", 0, 0, 0]], "relaxed_in": "r²SCAN", "starting_structure": "a calculated one from the Alexandria database"}, "values": {"filled_shells": {"Y 4d": {"electrons_per_atom": 2.2, "centre_eV": -2.73, "lower_mark_eV": -7.1, "upper_mark_eV": -0.5}, "Ga 4s": {"electrons_per_atom": 1.1, "centre_eV": -6.35, "lower_mark_eV": -10.0, "upper_mark_eV": -1.8}, "Ga 4p": {"electrons_per_atom": 2.0, "centre_eV": -3.55, "lower_mark_eV": -8.4, "upper_mark_eV": -0.8}, "Al 3p": {"electrons_per_atom": 2.1, "centre_eV": -4.15, "lower_mark_eV": -7.7, "upper_mark_eV": -1.4}}, "states_at_the_fermi_level_per_eV_per_atom": 0.41, "mean_states_per_eV_per_atom_in_ranges_from_the_fermi_level": {"−1.5 to 0 eV": 0.37, "−0.3 to 0 eV": 0.41, "0 to 0.3 eV": 0.4, "0 to 1.5 eV": 0.37}, "shares_at_the_fermi_level_percent": {"Ga 4p": 48, "Y 4d": 34, "Ga 4s": 13, "Al 3p": 1, "the rest": 4}, "states_at_the_fermi_level_per_eV_per_atom_of_its_element": {"Y 4d": 0.59, "Ga 4s": 0.077, "Ga 4p": 0.28, "Al 3p": 0.057}}, "ground_state": {"method": "r²SCAN", "program": "our DFT code", "energy_above_hull_meV_per_atom": 39, "magnetic_order": "none"}, "notes_on_the_results": {"notes": ["Within 1.5 eV of the Fermi level the density of states, per eV and atom and averaged over about 0.1 eV, is highest (0.54) at the lower end of that range. Within 1.5 eV of the Fermi level it is lowest (0.26) at −0.40 eV."]}, "run_times": {"this_property": ["Our DFT code, r²SCAN single point with density of states (17 atoms, 6×6×6 k-mesh, 11×11×11 k-mesh for the density of states): 21 s on 16 vCPUs (AMD EPYC)."]}}